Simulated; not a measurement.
{"formula": "Sr2Y3Sn4", "space_group": "P2_1/c", "property": "relaxed structure and formation energy", "method": {"name": "r²SCAN", "program": "dft", "known_error": "On alloys and other crystals with few anions or none in our tests, it missed measured formation enthalpies by 0.05 eV per atom and volumes by 1.5% on average. Its competing phases and elements may have used any of our builds. Put on one zero, their energies agreed within 0.13 meV per atom in nine of ten, but about one magnetic run in fifty ended in another state."}, "notes": ["A learned potential took the relaxation's first steps, and DFT finished it. No distortion of lower symmetry was looked for, except any that an order of spins or orbitals brings, so the crystal may be unstable against one.", "The values with spin–orbit coupling rest on a further run, with no atom moved and the spins started along c. All the others leave it out.", "The hull is built from a list of measured and predicted phases of these elements, in the same method. Most of those were relaxed by a learned potential and then loosely by DFT, which in a few left the potential's cell as it was.", "In our tests the cohesive energies of 22 transition metals missed by 0.4 eV per atom on average, and a compound carries its elements' errors in proportion.", "The states at the Fermi level are averaged over about 0.1 eV.", "A label such as Y1 counts that element's sites, in the structure's order.", "Our list of phases has no other structure of this formula, so none was compared.", "r²SCAN puts grey tin, the reference for Sn, about 0.1 eV per atom too far below white tin, the metal (against the real difference in Mehl et al., arXiv:2010.07168). So a metal's formation energy can be about 0.1 eV too high for each Sn atom, as our fit to measured intermetallics also finds, with a wide scatter. That changes its energy above the hull only where elemental Sn is a competing phase."], "caution": "Some of these results are doubtful; see the notes after them.", "values": {"formation_energy_eV_per_atom": -0.874, "energy_above_hull_meV_per_atom": 0, "cohesive_energy_eV_per_atom": 4.1, "band_gap_eV": 0.0, "states_at_fermi_level_per_eV_per_atom": 0.24, "unenhanced_sommerfeld_coefficient_mJ_per_K2_per_mol_of_atoms": 0.57, "density_g_per_cm3": 5.47, "volume_Å3_per_atom": 30.92, "magnetic_order": "ferromagnetic", "kind_of_order_is_decided_in_this_method": false, "net_moment_μB_per_formula_unit": 0.92, "formation_energy_with_spin_orbit_eV_per_atom": -0.876, "band_gap_with_spin_orbit_eV": 0.0, "states_at_fermi_level_with_spin_orbit_per_eV_per_atom": 0.23, "dimensions_of_bonding": 3, "is_polar": false, "nearest_neighbours_Å": {"Sn–Sn": 3.0, "Y–Sn": 3.12, "Sr–Sn": 3.38}, "neighbours": {"Sr": "7 Sn at 3.38 to 3.79 Å, 4 Y at 3.93 to 4.04 Å and 3 Sr (2 at 4.24 and 1 at 4.32 Å)", "Y1": "6 Sn (2 at 3.17, 2 at 3.34 and 2 at 3.37 Å), 4 Y (2 at 3.67 and 2 at 3.74 Å) and 4 Sr (2 at 3.93 and 2 at 4.00 Å)", "Y2": "6 Sn at 3.12 to 3.26 Å, 2 Y at 3.67 and 3.74 Å and 2 Sr at 4.03 and 4.04 Å", "Sn1": "1 Sn at 3.06 Å, 5 Y at 3.12 to 3.37 Å and 3 Sr (1 at 3.42, 1 at 3.48 and 1 at 3.60 Å)", "Sn2": "1 Sn at 3.00 Å, 4 Y at 3.12 to 3.34 Å and 4 Sr at 3.38 to 3.79 Å"}, "lowest_mixture_of_other_formulas": [{"formula": "Y5Sn4", "space_group": "Pnma", "share_of_atoms": 0.6, "formation_energy_eV_per_atom": -0.891, "structure_is_from": "the Materials Project"}, {"formula": "SrSn", "space_group": "Cmcm", "share_of_atoms": 0.267, "formation_energy_eV_per_atom": -0.795, "structure_is_from": "the Materials Project"}, {"formula": "Sr2Sn", "space_group": "Pnma", "share_of_atoms": 0.133, "formation_energy_eV_per_atom": -0.753, "structure_is_from": "the Materials Project"}], "energy_above_that_mixture_meV_per_atom": -27}, "structure": {"cell": {"a": 8.405, "b": 8.548, "c": 8.118, "beta": 107.39}, "sites": [["Sr", "4e", 0.3087, 0.1781, 0.4334], ["Y", "2a", 0, 0, 0], ["Y", "4e", 0.2527, 0.6689, 0.2468], ["Sn", "4e", -0.0007, 0.1267, 0.6329], ["Sn", "4e", 0.4142, 0.5381, 0.6326]], "relaxed_in": "r²SCAN", "before_relaxation": {"source": "a guess, made by putting other elements into another crystal's structure, and relaxing or resizing it with learned potentials", "space_group": "P2_1/c", "cell": {"a": 8.437, "b": 8.524, "c": 8.119, "beta": 107.59}, "sites": [["Sr", "4e", 0.3107, 0.1773, 0.4343], ["Y", "2a", 0, 0, 0], ["Y", "4e", 0.2556, 0.6677, 0.2481], ["Sn", "4e", 0.0006, 0.1268, 0.6337], ["Sn", "4e", 0.4139, 0.5368, 0.6331]]}}, "notes_on_the_results": {"notes": ["The formation energy is relative to fcc Sr (ferromagnetic in r²SCAN, unlike the real metal; the moments lower that metal by about 8 meV per Sr atom), hcp Y (ferromagnetic in r²SCAN, unlike the real metal; the moments lower that metal by about 40 meV per Y atom) and grey Sn.", "The relaxed crystal is itself among the listed phases, one built by analogy with a form of Pr₂Y₃Sn₄.", "The magnetic order is undecided, since the lowest states are too close to rank with confidence. DFT often gives a metal weak moments that the real one lacks, so this one's may not be real.", "It has no gap, as the valence and conduction bands overlap, by at least 0.23 eV.", "With spin–orbit coupling it has no gap, as the valence and conduction bands, of both spins together, overlap by at least 0.10 eV. Without it there is none, as they overlap by at least 0.11 eV. The two overlaps come from different k-points, so a change in them needn't all be the coupling's."]}, "run_times": {"relaxation_and_ground_state": ["The learned potential PET-MAD, first guess at the structure, which DFT may not use (18 atoms): 14 s on 4 vCPUs (AMD EPYC).", "r²SCAN single point, 16 runs: from 7 s (18 atoms, 60 k-points, light settings) to 2.0 min (36 atoms, 36 k-points, spin-polarised, light settings) on 16 vCPUs, summing to 10 min.", "r²SCAN relaxation (18 atoms, 72 k-points, spin-polarised, 5 steps): 24 s on 16 vCPUs (AMD EPYC).", "r²SCAN single point with band energies, 4 runs (18 atoms, 180 k-points, spin-polarised): from 33 s (bands at 16 k-points) to 1.8 min (bands at 120 k-points) on 16 vCPUs, summing to 4.7 min.", "r²SCAN single point with density of states (18 atoms, 36 k-points, 288-point k-mesh for the density of states, spin-polarised): 64 s on 16 vCPUs (Intel Xeon).", "r²SCAN+SOC single point with density of states (18 atoms, 36 k-points, 288-point k-mesh for the density of states): 16 min on 16 vCPUs (Intel Xeon).", "r²SCAN+SOC single point with band energies (18 atoms, 36 k-points, bands at 19 k-points): 2.1 min on 16 vCPUs (Intel Xeon).", "Together these used 9.3 vCPU-hours."]}}